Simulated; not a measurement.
{"formula": "C6H18Cl2N18NiO4", "space_group": "P3", "property": "relaxed structure and formation energy", "method": {"name": "r²SCAN+rVV10", "program": "dft", "known_error": "On molecular and organic crystals with hydrogen in our tests, none with a Hubbard U, it put 14 formation energies 0.1 eV per atom below their measured enthalpies, and made volumes 5% too small, on average. Its competing phases and elements may have used any of our builds. Put on one zero, their energies agreed within 0.13 meV per atom in nine of ten, but about one magnetic run in fifty ended in another state."}, "notes": ["The hull is built from a list of measured and predicted phases of these elements, in the same method. Most of those were relaxed by a learned potential and then loosely by DFT, which in a few left the potential's cell as it was.", "In our tests the cohesive energies of 22 transition metals missed by 0.4 eV per atom on average, and a compound carries its elements' errors in proportion.", "The formation energy leaves out zero-point energy, which matters with so much hydrogen, and in our tests those of compounds rich in N–H bonds lay 0.06 to 0.19 eV per atom below their measured enthalpies.", "The cohesive energy is relative to free atoms, and not to free molecules.", "An organic compound can lie far above the hull and still keep, since its bonds change only over high barriers.", "The groups are judged by their atoms' distances, and leave out bonds to metals.", "A label such as C1 counts that element's sites, in the structure's order.", "Our list of phases has no other structure of this formula, so none was compared.", "Without a U, the gap in r²SCAN+rVV10 of a compound with moments on an open d shell can be several times too narrow.", "r²SCAN+rVV10 can choose the wrong magnetic order, or give one to a crystal that really has none."], "caution": "Some of these results are doubtful; see the notes after them.", "structure": {"cell": {"a": 9.155, "c": 6.107}, "sites": [["Ni", "1a", 0, 0, 0.0034], ["C", "3d", 0.0658, 0.3927, 0.4091], ["C", "3d", 0.3123, 0.0238, 0.0853], ["O", "1b", "1/3", "2/3", 0.1273], ["O", "3d", 0.1845, 0.6677, 0.8106], ["N", "3d", 0.0435, 0.2055, 0.1766], ["N", "3d", 0.0993, 0.2709, 0.3846], ["N", "3d", 0.2246, 0.1303, 0.8039], ["N", "3d", 0.3455, 0.0875, 0.8803], ["N", "3d", 0.4206, 0.0134, 0.2267], ["N", "3d", 0.4815, 0.4087, 0.1865], ["H", "3d", 0.0281, 0.6377, 0.193], ["H", "3d", 0.0939, 0.4731, 0.5505], ["H", "3d", 0.2005, 0.0956, 0.6433], ["H", "3d", 0.2742, 0.258, 0.8126], ["H", "3d", 0.4679, 0.1688, 0.8374], ["H", "3d", 0.4968, 0.345, 0.3139], ["Cl", "1b", "1/3", "2/3", 0.8904], ["Cl", "1c", "2/3", "1/3", 0.5969]], "relaxed_in": "r²SCAN+rVV10", "before_relaxation": {"source": "a measured one from the Crystallography Open Database", "space_group": "P3", "cell": {"a": 9.326, "c": 6.081}, "sites": [["Ni", "1a", 0, 0, 0], ["C", "3d", 0.0694, 0.387, 0.4011], ["C", "3d", 0.3076, 0.0276, 0.0862], ["O", "1b", "1/3", "2/3", 0.126], ["O", "3d", 0.1917, 0.6709, 0.8111], ["N", "3d", 0.0408, 0.201, 0.1718], ["N", "3d", 0.1022, 0.2693, 0.3789], ["N", "3d", 0.223, 0.1321, 0.8042], ["N", "3d", 0.3441, 0.0957, 0.8843], ["N", "3d", 0.4114, 0.0139, 0.2268], ["N", "3d", 0.4934, 0.4207, 0.1879], ["H", "3d", 0.0111, 0.6103, 0.1954], ["H", "3d", 0.0995, 0.4565, 0.5229], ["H", "3d", 0.2003, 0.1012, 0.6625], ["H", "3d", 0.2615, 0.2417, 0.8124], ["H", "3d", 0.4312, 0.115, 0.8119], ["H", "3d", 0.509, 0.3611, 0.2894], ["Cl", "1b", "1/3", "2/3", 0.8911], ["Cl", "1c", "2/3", "1/3", 0.6031]]}}, "values": {"formation_energy_eV_per_atom": -0.069, "energy_above_hull_meV_per_atom": 424, "cohesive_energy_eV_per_atom": 4.02, "band_gap_eV": 3.41, "gap_is_direct": false, "least_direct_gap_eV": 3.52, "density_g_per_cm3": 2.01, "volume_Å3_per_atom": 9.05, "magnetic_order": "ferromagnetic", "kind_of_order_is_decided_in_this_method": false, "net_moment_μB_per_formula_unit": 2.0, "covalent_groups_of_non_metals_per_formula_unit": {"C2H6N6": 3, "ClO4": 1}, "dimensions_of_bonding": 0, "is_polar": true, "nearest_neighbours_Å": {"N–H": 1.02, "C–H": 1.08, "C–N": 1.3, "O–Cl": 1.45, "Ni–N": 2.02, "H–Cl": 2.24}, "neighbours": {"Ni": "6 N (3 at 2.02 and 3 at 2.16 Å) [NiN₆ octahedron, angles 79 to 95°]", "C1": "1 H at 1.08 Å and 2 N at 1.30 and 1.37 Å (N–C–N 111°)", "C2": "3 N (1 at 1.32 and 2 at 1.35 Å)", "O1 and O2": "1 Cl at 1.45 Å", "N1": "1 C at 1.32 Å, 1 N at 1.39 Å (C–N–N 108°) and 1 Ni at 2.02 Å", "N2": "1 C at 1.30 Å and 1 N at 1.39 Å (C–N–N 106°)", "N3": "2 H at 1.02 Å (108° apart), 1 N at 1.43 Å and 1 Ni at 2.16 Å (N–N–Ni 109°)", "N4": "1 H at 1.02 Å, 1 C at 1.35 Å and 1 N at 1.43 Å (C–N–N 113°)", "N5": "2 C at 1.35 and 1.37 Å and 1 N at 1.40 Å", "N6": "2 H at 1.02 Å (108° apart) and 1 N at 1.40 Å", "H1 and H3": "1 N at 1.02 Å, facing 1 N at 2.30 to 2.39 Å (N–H···N 146 to 148°)", "H2": "1 C at 1.08 Å", "H4": "1 N at 1.02 Å, facing 1 O at 2.15 Å (N–H···O 169°)", "H5": "1 N at 1.02 Å, facing 1 Cl at 2.24 Å (N–H···Cl 152°)", "H6": "1 N at 1.02 Å, facing 1 Cl at 2.36 Å (N–H···Cl 150°)", "Cl1": "4 O at 1.45 Å", "Cl2": "3 H at 2.24 Å"}, "lowest_mixture_of_other_formulas": [{"formula": "C3H6N6", "space_group": "P2_1/c", "share_of_atoms": 0.357, "formation_energy_eV_per_atom": -0.23}, {"formula": "NH4Cl", "space_group": "P-43m", "share_of_atoms": 0.245, "formation_energy_eV_per_atom": -0.706, "structure_is_from": "the Materials Project"}, {"formula": "N2", "space_group": "P4_2/mnm", "share_of_atoms": 0.163, "formation_energy_eV_per_atom": -0.047, "structure_is_from": "the Materials Project"}, {"formula": "NH4CH2O2N", "space_group": "Ibam", "share_of_atoms": 0.112, "formation_energy_eV_per_atom": -0.731, "structure_is_from": "the Materials Project"}, {"formula": "NiCO3", "space_group": "R-3c", "share_of_atoms": 0.102, "formation_energy_eV_per_atom": -1.456, "structure_is_from": "the Materials Project"}, {"formula": "C", "share_of_atoms": 0.02}], "energy_above_that_mixture_meV_per_atom": 424}, "measured": ["Measured at 298 K: a = 9.326 Å and c = 6.081 Å (Xu et al., Inorganic chemistry, 2015; COD 4344809). The relaxed volume is 3.2% smaller. In the measured cell, the relaxed fractional coordinates put every atom but H within 0.12 Å of its measured place, and every H within 0.47 Å. A measured place of H is often rough, above all where it was found with X-rays, which hardly see H and put it too near the atom that it is bonded to.", "Measured: volume 9.35 Å³/atom (298 K, diffraction)."], "notes_on_the_results": {"notes": ["DFT reaches this structure both by itself and after a learned potential has taken the relaxation's first steps. No distortion of lower symmetry was looked for, except any that an order of spins or orbitals brings, so the crystal may be unstable against one.", "The lowest orders that were compared lie within 1 meV per magnetic atom of each other, so in this method the crystal would order only below about 10 K, if at all, unless other pairs of spins couple more strongly.", "The strongest bonds, judged by their lengths, form separate NiC₆N₁₈H₁₈ and ClO₄ groups and single Cl atoms, and the shortest contact between those is O–H at 2.15 Å. Between atoms other than H it is O–N at 2.92 Å.", "The formation energy is relative to ferromagnetic fcc Ni, graphite, O₂ molecules, N₂ molecules, H₂ molecules and Cl₂ molecules.", "The relaxed crystal is itself among the listed phases, and the Materials Project or the COD lists a sample in its space group.", "The magnetic order is undecided, since the lowest states are too close to rank with confidence.", "The band gap runs from the top of the valence bands at Γ in the majority spin to the bottom of the conduction bands at a point near k = (0.67, −0.33, 0.24) in the other. The least direct gap within one spin lies at M. Here k is in the reciprocal axes of the conventional cell."]}, "run_times": {"relaxation_and_ground_state": ["The learned potential PET-OMat, first guess at the structure, which DFT may not use (49 atoms): 39 s on 4 vCPUs (AMD EPYC).", "r²SCAN+rVV10 single point, 9 runs: from 9 s (49 atoms, 18 k-points, spin-polarised, light settings) to 54 s (49 atoms, 96 k-points, spin-polarised) on 16 vCPUs (Intel Xeon), summing to 4.0 min.", "r²SCAN+rVV10 single point (49 atoms, 18 k-points, light settings): 22 s on 4 vCPUs (Intel Xeon).", "r²SCAN+rVV10 relaxation, 4 runs (spin-polarised): from 35 s (49 atoms, 96 k-points, 2 steps) to 2.8 min (98 atoms, 48 k-points, 2 steps) on 16 vCPUs (Intel Xeon), summing to 5.3 min.", "r²SCAN+rVV10 single point with band energies, 3 runs (49 atoms, 96 k-points, spin-polarised): from 48 s (bands at 31 k-points) to 55 s (bands at 49 k-points) on 16 vCPUs (Intel Xeon), summing to 2.5 min.", "Together these used 3.2 vCPU-hours."]}}